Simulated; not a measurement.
{"formula": "ZnBeSi2N4", "space_group": "I-4", "property": "relaxed structure and formation energy", "method": {"name": "r²SCAN", "program": "dft", "known_error": "On compounds other than oxides and halides in our tests, it missed measured formation enthalpies by 0.06 eV per atom and volumes by 1.6% on average. Its competing phases and elements may have used any of our builds. Put on one zero, their energies agreed within 0.13 meV per atom in nine of ten, but about one magnetic run in fifty ended in another state."}, "notes": ["A learned potential took the relaxation's first steps, and DFT finished it. No distortion of lower symmetry was looked for, except any that an order of spins or orbitals brings, so the crystal may be unstable against one.", "The hull is built from a list of measured and predicted phases of these elements, in the same method. Most of those were relaxed by a learned potential and then loosely by DFT, which in a few left the potential's cell as it was.", "A label such as Si1 counts that element's sites, in the structure's order.", "The formation energy is relative to hcp Zn, hcp Be, diamond Si and N₂ molecules.", "Our list of phases has no other structure of this formula, so none was compared.", "The gap in r²SCAN is typically 20 to 30% too narrow, by our tests."], "structure": {"cell": {"a": 4.24, "c": 8.256}, "sites": [["Zn", "2a", 0, 0, 0], ["Be", "2c", 0, 0.5, 0.25], ["Si", "2b", 0, 0, 0.5], ["Si", "2d", 0, 0.5, 0.75], ["N", "8g", 0.219, 0.2311, 0.6336]], "relaxed_in": "r²SCAN", "before_relaxation": {"source": "a calculated one from the Open Quantum Materials Database", "space_group": "I-4", "cell": {"a": 4.229, "c": 8.319}, "sites": [["Zn", "2a", 0, 0, 0], ["Be", "2c", 0, 0.5, 0.25], ["Si", "2b", 0, 0, 0.5], ["Si", "2d", 0, 0.5, 0.75], ["N", "8g", 0.2211, 0.2291, 0.6345]]}}, "values": {"formation_energy_eV_per_atom": -1.132, "energy_above_hull_meV_per_atom": 51, "cohesive_energy_eV_per_atom": 5.35, "band_gap_eV": 4.04, "gap_is_direct": false, "least_direct_gap_eV": 4.23, "density_g_per_cm3": 4.18, "volume_Å3_per_atom": 9.28, "magnetic_order": "none", "dimensions_of_bonding": 3, "is_polar": false, "nearest_neighbours_Å": {"Si–N": 1.74, "Be–N": 1.82, "Zn–N": 1.98}, "neighbours": {"Zn": "4 N at 1.98 Å [ZnN₄ tetrahedron]", "Be": "4 N at 1.82 Å [BeN₄ tetrahedron, angles 106 to 116°]", "Si1": "4 N at 1.74 Å [SiN₄ tetrahedron, angles 102 to 114°]", "Si2": "4 N at 1.76 Å [SiN₄ tetrahedron, angles 107 to 114°]", "N": "2 Si at 1.74 and 1.76 Å, 1 Be at 1.82 Å and 1 Zn at 1.98 Å"}, "shortest_distances_of_other_pairs_Å": {"Zn–Be": 2.96, "Zn–Si": 2.96, "Be–Si": 2.96, "Si–Si": 2.96}, "lowest_mixture_of_other_formulas": [{"formula": "BeSiN2", "space_group": "Pna2_1", "share_of_atoms": 0.5, "formation_energy_eV_per_atom": -1.399, "structure_is_from": "the Materials Project"}, {"formula": "ZnSiN2", "space_group": "Pna2_1", "share_of_atoms": 0.5, "formation_energy_eV_per_atom": -0.967, "structure_is_from": "the Materials Project"}], "energy_above_that_mixture_meV_per_atom": 51}, "notes_on_the_results": {"notes": ["Through its 4 N, Zn shares corners with 4 Be and 8 Si. Through its 4 N, Be shares corners with 4 Zn and 8 Si. Through its 4 N, each Si shares corners with 4 Zn, 4 Be and 4 Si (Si–N–Si 115°).", "No moments survive from a start with parallel spins.", "The band gap is indirect, from the zone-boundary point k = (0.5, 0.5, 0) to Γ. The least direct gap lies at Γ. Here k is in the reciprocal axes of the conventional cell."]}, "run_times": {"relaxation_and_ground_state": ["The learned potential PET-MAD, first guess at the structure, which DFT may not use (8 atoms): 13 s on 4 vCPUs (Intel Xeon).", "r²SCAN single point, 2 runs (8 atoms): 4 s (128 k-points, spin-polarised) and 11 s (600 k-points) on 4 vCPUs.", "r²SCAN relaxation (8 atoms, 128 k-points, 5 steps): 10 s on 4 vCPUs (Intel Xeon).", "r²SCAN single point with band energies (8 atoms, 128 k-points, bands at 126 k-points): 3 s on one H100 GPU.", "r²SCAN single point with band energies (8 atoms, 128 k-points, bands at 8 k-points): 3 s on 4 vCPUs (AMD EPYC 9R45).", "Together these used 2.7 vCPU-minutes and 3 s of an H100."]}}